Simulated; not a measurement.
{"formula": "C14H16CuN4O5", "space_group": "P-1", "property": "Bader charges", "method": {"name": "r²SCAN+rVV10, with Bader's analysis of the density", "program": "our DFT code", "known_error": "In our tests on over 100 crystals, our DFT code's and VASP's mean charges of an element differed by 0.01 e in the median, and by about 0.3 e at most, in perchlorates, where our DFT code's match a calculation with all the electrons."}, "notes": ["Sites are numbered by element in the order of the structure's list, and are given only where an element's atoms differ by 0.05 e or more.", "A Bader charge is not an oxidation state: in a salt it's usually smaller, and in an alloy it also counts how the atoms share the space.", "Our own script averages the atoms' charges, and gives any maximum of the density on a bond between two like atoms of a non-metal or metalloid to those atoms.", "The remaining notes are on the crystal's structure and ground state.", "r²SCAN binds monovalent Cu in oxides too weakly against divalent Cu and the metal, by about 0.1 eV for each Cu atom in our test against measurement. So it makes Cu₂O unstable against CuO and Cu, though the real one is stable.", "Without a U, the gap in r²SCAN+rVV10 of a compound with moments on an open d shell can be several times too narrow.", "r²SCAN+rVV10 can choose the wrong magnetic order, or give one to a crystal that really has none."], "values": {"mean_charges_e": {"N": -1.31, "H": 0.12, "Cu": 1.19, "C": 0.58, "O": -1.21}, "charges_of_unlike_sites_e": {"H1": 0.06, "H2": 0.48, "H3": 0.47, "H4": 0.09, "H5": 0.04, "H6": 0.12, "H7": 0.09, "H8": 0.07, "H9": 0.11, "H10": 0.08, "H11": 0.07, "H12": 0.07, "H13": 0.07, "H14": 0.09, "H15": 0.02, "H16": 0.05, "C1": 1.69, "C2": -0.04, "C3": 0.54, "C4": 0.55, "C5": 1.66, "C6": -0.03, "C7": -0.01, "C8": -0.04, "C9": 0.55, "C10": 1.68, "C11": 0.0, "C12": 1.22, "C13": -0.05, "C14": 0.41, "O1": -1.22, "O2": -1.22, "O3": -1.23, "O4": -1.22, "O5": -1.16}, "mean_basin_volumes_Å3": {"N": 15.1, "H": 6.0, "Cu": 9.2, "C": 8.9, "O": 14.9}}, "structure": {"cell": {"a": 8.115, "b": 9.372, "c": 11.15, "alpha": 70.5, "beta": 82.18, "gamma": 79.93}, "sites": [["N", "2i", 0.1259, 0.3402, 0.1169], ["N", "2i", 0.1527, 0.0033, 0.7723], ["N", "2i", 0.1623, 0.5929, 0.0594], ["N", "2i", 0.278, 0.4064, 0.2448], ["H", "2i", 0.0209, 0.482, 0.6053], ["H", "2i", 0.0338, 0.3708, 0.0557], ["H", "2i", 0.1253, 0.2386, 0.1872], ["H", "2i", 0.1394, 0.2366, 0.7219], ["H", "2i", 0.1507, 0.5012, 0.7156], ["H", "2i", 0.1735, 0.7689, 0.8373], ["H", "2i", 0.2105, 0.2314, 0.9354], ["H", "2i", 0.2317, 0.5115, 0.5574], ["H", "2i", 0.2451, 0.9829, 0.109], ["H", "2i", 0.3343, 0.2797, 0.4782], ["H", "2i", 0.3813, 0.752, 0.2065], ["H", "2i", 0.4531, 0.1516, 0.2363], ["H", "2i", 0.4637, 0.7451, 0.6033], ["H", "2i", 0.4474, 0.9946, 0.6374], ["H", "2i", 0.4755, 0.96, 0.2383], ["H", "2i", 0.5135, 0.3263, 0.5289], ["Cu", "2i", 0.0626, 0.0073, 0.5959], ["C", "2i", 0.0712, 0.7104, 0.5712], ["C", "2i", 0.1204, 0.5398, 0.6166], ["C", "2i", 0.1636, 0.1302, 0.7988], ["C", "2i", 0.1785, 0.869, 0.8638], ["C", "2i", 0.1895, 0.4505, 0.1411], ["C", "2i", 0.2023, 0.1264, 0.9173], ["C", "2i", 0.212, 0.854, 0.9872], ["C", "2i", 0.2247, 0.987, 0.0136], ["C", "2i", 0.2328, 0.7001, 0.0823], ["C", "2i", 0.2853, 0.0219, 0.3724], ["C", "2i", 0.3234, 0.6677, 0.187], ["C", "2i", 0.3415, 0.5152, 0.2664], ["C", "2i", 0.4538, 0.0333, 0.2985], ["C", "2i", 0.4538, 0.3242, 0.4478], ["O", "2i", -0.0015, 0.7688, 0.4692], ["O", "2i", 0.1102, 0.7837, 0.6376], ["O", "2i", 0.1642, 0.015, 0.3143], ["O", "2i", 0.274, 0.0216, 0.4862], ["O", "2i", 0.4288, 0.4817, 0.3679]], "relaxed_in": "r²SCAN+rVV10", "starting_structure": "a measured one from the Crystallography Open Database"}, "ground_state": {"method": "r²SCAN+rVV10", "program": "our DFT code", "energy_above_hull_meV_per_atom": 190, "magnetic_order": "antiferromagnetic"}, "notes_on_the_results": {"notes": ["The basins leave out 7% of the cell, where the density is under 0.001 electrons per bohr³."]}, "run_times": {"this_property": ["Our DFT code, r²SCAN+rVV10 single point with Bader charges (80 atoms, 60 k-points, spin-polarised): 4.5 min on 16 vCPUs (Intel Xeon)."]}}